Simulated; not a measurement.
{"formula": "Gd3Ni19B10", "space_group": "C2/m", "property": "plasma frequency and Fermi velocity", "method": {"name": "r²SCAN", "program": "The DFT code and BoltzTraP2 26.3.1", "known_error": "In our tests on 28 metals, its plasma frequencies missed the measured ones by 13% in the median and were mostly too high, most of all in the magnets Fe and FeSn, at 1.7 and 2.6 times the measured."}, "notes": ["BoltzTraP2 interpolated the bands from 3573 irreducible k-points. The sums over the Fermi surface are at 300 K, without spin–orbit coupling. The plasma frequency is Drude's, unscreened. All electrons are taken to have one mean free path λ, which isn't calculated. Correlations that make electrons heavier are left out.", "These are the figures of the magnetic order that is given, and can change much with that order.", "The remaining notes are on the crystal's structure and ground state.", "r²SCAN can choose the wrong magnetic order in a metal."], "caution": "The crystal's structure or ground state is in some doubt; see the notes after the results.", "values": {"plasma_frequency_eV": 2.02, "rms_fermi_velocity_1e5_m_per_s": 1.75, "resistivity_times_mean_free_path_1e-16_ohm_m2": 22.9, "lowest_plasma_frequency_eV": 1.81, "highest_plasma_frequency_eV": 2.19, "resistivity_times_mean_free_path_along_best_axis_1e-16_ohm_m2": 20.1, "resistivity_times_mean_free_path_along_worst_axis_1e-16_ohm_m2": 27.3, "spin_polarisation_of_current_percent": 1}, "structure": {"cell": {"a": 13.064, "b": 8.705, "c": 5.746, "beta": 91.42}, "sites": [["Gd", "2a", 0, 0, 0], ["Gd", "4i", 0.3748, 0, 0.6099], ["Ni", "2c", 0, 0, 0.5], ["Ni", "4i", 0.163, 0, 0.6993], ["Ni", "4i", 0.1843, 0, 0.2697], ["Ni", "4i", 0.3784, 0, 0.1227], ["Ni", "8j", 0.0297, 0.2573, 0.6987], ["Ni", "8j", 0.1285, 0.2501, 0.0739], ["Ni", "8j", 0.2182, 0.2631, 0.6991], ["B", "4g", 0, 0.3804, 0], ["B", "8j", 0.1186, 0.1807, 0.4305], ["B", "8j", 0.2453, 0.1032, 0.9737]], "relaxed_in": "r²SCAN", "starting_structure": "a calculated one from the Materials Project"}, "ground_state": {"method": "r²SCAN", "program": "dft", "energy_above_hull_meV_per_atom": 20, "magnetic_order": "ferromagnetic", "kind_of_order_is_decided_in_this_method": false}, "notes_on_the_results": {"notes": ["The plasma frequency is 2.19 eV at 3° from [101], 2.04 along b and 1.81 at 25° from c, with a root mean square of 2.02.", "The resistivity times λ is 20.1 × 10⁻¹⁶ Ω m² at 3° from [101], 22.4 along b and 27.3 at 25° from c, with a harmonic mean of 22.9.", "The mean plasma frequency is 1.44 eV for the majority spin and 1.42 eV for the minority spin, which add in squares. In these sums the two spins have 0.28 and 0.25 states per eV and atom, with root-mean-square velocities of 1.71 and 1.79 × 10⁵ m/s. With one relaxation time, the current's spin polarisation is 1%, in favour of the majority spin.", "The remaining notes are on the crystal's structure and ground state.", "The magnetic order is undecided, since the lowest states are too close to rank with confidence."]}, "run_times": {"this_property": ["r²SCAN single point with band energies, 43 runs (32 atoms, 288 k-points, spin-polarised): from 1.8 min (bands at 90 k-points) to 5.7 min (bands at 170 k-points) on 16 vCPUs, summing to 1.8 h.", "BoltzTraP2, band interpolation and Boltzmann transport, 4 runs (32 atoms): from 5 s (21 bands, 70 irreducible k-points) to 12 s (22 bands, 1,364 irreducible k-points) on 4 vCPUs (Intel Xeon), summing to 30 s.", "BoltzTraP2, band interpolation and Boltzmann transport (32 atoms, 22 bands, 3,573 irreducible k-points): 40 s on 32 vCPUs (Intel Xeon).", "Together these used 30 vCPU-hours."]}}